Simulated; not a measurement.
{"fragment": "Ti(cyclo[CCHCHCHCHCH])", "formula": "TiC6H5", "face": "C54-TiSi₂(131)", "about": "Part of a network of reactions for the thermal atomic layer deposition of TiSi2 on itself. The slab was cut from the crystal at rev-vdW-DF2's lattice (a = 4.805, b = 8.267, c = 8.541 Å), and is 7.5 Å thick, with its lowest 50% of atoms held and Si and Ti outermost. In rev-vdW-DF2 its surface energy is 10% above that of the lowest face that was tried, (111), at chemical potentials midway between those of the film's equilibria with its two neighbouring solids. In rev-vdW-DF2's tests of this slab with Cl, CO and an adatom, a finer k-mesh than the energies' moved an energy of adsorption by up to 0.01 eV (0.8%), a wider cell (where the site was the same) by 0.008 eV (0.5%), and more held layers by 0.01 eV (0.7%), where the percentages are of those energies' mean size. By rev-vdW-DF2's static energies this ending would take up more Si even at the film's Si-poor limit, so a lone fragment here binds to a face that would probably be partly covered. The film is taken to be this form of the crystal, though it may grow in another, or be amorphous.", "method": "Plane-wave PAW DFT. rev-vdW-DF2 made the structures and vibrations, from starts that learned potentials proposed, and r²SCAN+rVV10, optB88-vdW and RPBE are single points on those structures. optB88-vdW is close kin to rev-vdW-DF2, so their agreement shows little, and RPBE has no dispersion, so it binds large fragments too weakly. A star marks what is adsorbed. Each fragment is alone in its cell on a clean face, where a film that grows is crowded and rough. Energies are electronic, with no zero-point energy unless they say so. The slab is Ti24Si48, with its lowest 36 atoms held, in a cell of 1.11 nm² by 25 Å, with a dipole correction. Its k-mesh is 2×2 shifted for structures and 3×3 shifted for energies, which are extrapolated from a Gaussian smearing of 0.2 eV. Each energy had a search for lower electronic states. rev-vdW-DF2's also tested for a magnet, and the other methods have spin only where it found one. Free molecules and solids were relaxed in rev-vdW-DF2 too, in cells and meshes of their own, and each method has one cutoff for them and the slab. Atoms count as bonded within 1.22 times the sum of their covalent radii plus 0.1 Å, and hollows of different stacking aren't told apart. Wavenumbers are with the slab held still, so by the reduced mass the stretch of a bond to one of its atoms is too low, by up to about half where that atom is much the lighter.", "search": "The learned potential PET-MAD relaxed 112 starts, which were made by docking it at random sites. It then tried 96 changes to the lowest. Another learned potential relaxed 144 more starts. DFT relaxed 5 of the proposed structures.", "known_errors": ["Against 9 binding energies of H, O and small molecules on Ru, Rh and Ir, derived from measurements, the mean absolute error was 0.33 eV (29% of the mean size) in rev-vdW-DF2, 0.49 (43%) in r²SCAN+rVV10, 0.33 (29%) in optB88-vdW and 0.29 (25%) in RPBE. In rev-vdW-DF2, all of them were too strong. RPBE's error is mostly that of NH₃ and two alkanes, which it binds too weakly or not at all. In rev-vdW-DF2, 7 differences between them of over 0.2 eV (0.61 on average) were 25% off, and 100% had the right sign. So rev-vdW-DF2 missed our pass mark (0.2 eV and 25%, with differences under 50% off and 85% right in sign). Trends between faces are barely tested. No measured case had a halogen, a precursor or a large ligand, or was on Mo or a compound.", "In all 26 whole reactions that were checked against tabulated enthalpies (of metal halides, carbonyls and RuO₄), all four methods put the way from the gaseous precursor to the film too far uphill, by a mean 1.6 to 1.9 eV a molecule (47% to 57% of the mean size). Their spread doesn't show this error, and how it's shared among the steps is unknown.", "A random 75 early fragments were searched again, about three times as hard and from another seed. In rev-vdW-DF2 that found a state over 0.1 eV lower (3% of a mean formation energy) in 6 of them, by at most 0.8 eV. The larger ones among them had had about 50 to 65 starts on PET-MAD, where later ones have 112."], "first_starts_that_became_something_else_on_PET-MAD": {"TiH(cyclo[CCCHCHCHCH])*": 2}, "formation_energy_eV": {"reaction": "Ti(solid) + 6 CH4(g) → Ti(cyclo[CCHCHCHCHCH])* + 9.5 H2(g)", "rev-vdW-DF2": 4.78, "r²SCAN+rVV10": 5.54, "optB88-vdW": 4.84, "RPBE": 6.74, "range": "1.96 eV, 36% of their mean size (0.76 eV without RPBE)", "signs": "agree"}, "in_rev-vdW-DF2": {"bonded": "Ti to 2 Si and 3 Ti; C to 1 Si and 2 Ti; C to 1 Ti (×2); H to 1 Ti", "bonds_to_the_slab_Å": {"Ti1–Si(s)": [2.48, 2.58], "Ti1–Ti(s)": [2.81, 2.89, 3.36], "C2–Si(s)": [1.91], "C2–Ti(s)": [2.49, 2.55], "C3–Ti(s)": [2.25], "H4–Ti(s)": [2.12], "C11–Ti(s)": [2.52]}, "own_bonds_Å": {"Ti1–C2": 2.35, "Ti1–C3": 2.2, "C2–C3": 1.49, "Ti1–C5": 2.31, "C3–C5": 1.44, "Ti1–C7": 2.34, "C5–C7": 1.41, "Ti1–C9": 2.25, "C7–C9": 1.42, "Ti1–C11": 2.27, "C2–C11": 1.44, "C9–C11": 1.44}, "bader_charge_e": -0.56, "bader_charges_e": {"Ti1": 1.16, "C2": -0.9, "C3": -0.37, "C5": -0.14, "C7": -0.12, "C9": -0.15, "C11": -0.24}, "work_function_eV": {"clean": 4.38, "with_it": 3.81}, "d_band_centre_of_the_bonded_atoms_when_clean_eV": 1.04, "largest_move_of_a_slab_atom_Å": 0.21, "wavenumbers_cm-1": "102 124 156 178 202 242 329 361 371 387 423 575 591 627 698 748 785 847 881 898 974 978 1023 1099 1125 1187 1274 1336 1341 1418 1449 2752 3010 3088 3100 3114", "poses_and_their_eV_above_it_on_the_structures_mesh": [["Ti to 2 Si and 3 Ti; C to 1 Si and 2 Ti; C to 1 Ti (×2); H to 1 Ti", 0.0], ["Ti to 2 Si and 3 Ti; C to 1 Si and 1 Ti; C to 1 Ti", 0.04], ["Ti to 3 Si and 2 Ti; C to 1 Ti", 0.31], ["Ti to 3 Si and 2 Ti; C to 1 Si and 1 Ti; C to 1 Ti", 0.37], ["Ti to 4 Si and 2 Ti; C to 1 Ti", 0.46]], "structure_Å": "Ti1 0.00 0.00 1.53; C2 2.22 0.76 1.42; C3 1.27 1.73 2.04; H4 1.43 2.82 1.84; C5 0.61 1.39 3.27; H6 0.01 2.15 3.77; C7 0.65 0.08 3.78; H8 0.09 -0.18 4.68; C9 1.35 -0.93 3.07; H10 1.36 -1.96 3.43; C11 2.16 -0.58 1.94; H12 2.89 -1.32 1.59; Si(s) -0.78 0.38 -0.79; Ti(s) 1.76 -0.69 -0.54; Ti(s) 0.81 2.24 -0.10; Ti(s) -2.80 -0.96 -0.06; Si(s) -0.36 -2.07 0.05; Si(s) 3.41 1.25 0.00"}, "run_times": ["a search for a fragment's poses with the learned potential PET-MAD (84 atoms): 868 s on 16 vCPUs (Intel Xeon).", "relaxations with a learned potential, and not DFT (84 atoms): 37 s on one shared H100.", "rev-vdW-DF2 relaxation of a slab, 6 runs (72 to 84 atoms): 31 to 582 s each on 16 vCPUs (AMD EPYC, Intel Xeon).", "rev-vdW-DF2 single point on a slab, with a search for lower electronic states, 4 runs (72 to 84 atoms): 14 to 373 s each on 16 vCPUs (AMD EPYC, Intel Xeon).", "r²SCAN+rVV10 single point on a slab, with a search for lower electronic states, 2 runs (72 to 84 atoms): 104 to 183 s each on 16 vCPUs (AMD EPYC, Intel Xeon).", "optB88-vdW single point on a slab, with a search for lower electronic states, 2 runs (72 to 84 atoms): 31 to 80 s each on 16 vCPUs (AMD EPYC, Intel Xeon).", "RPBE single point on a slab, with a search for lower electronic states, 2 runs (72 to 84 atoms): 40 to 61 s each on 16 vCPUs (Intel Xeon).", "rev-vdW-DF2 force constants of an adsorbate by finite differences in the DFT code, 2 runs (84 atoms): 743 to 789 s each on 16 vCPUs (Intel Xeon)."]}